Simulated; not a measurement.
{"title": "A matched pair for the selective deposition of Ru: Ru(C₆H₆)(chd), with aniline as the inhibitor, on Ru(0001) and on SiOCH", "precursor": "Ru(C₆H₆)(chd) [(benzene)(1,3-cyclohexadiene)ruthenium]", "inhibitor": "aniline", "co-reactant": "H₂ [hydrogen]", "series": ["Selective deposition: each precursor, after aniline, on two surfaces. The first is bare Ru(0001), and the second is methylated amorphous SiO₂ (a model of SiOCH), with 2.8 Si–CH₃ and 1.4 OH per nm²", "Selective deposition: Ru(C₆H₆)(chd) [(benzene)(1,3-cyclohexadiene)ruthenium], after each inhibitor, on two surfaces. The first is bare Ru(0001), and the second is methylated amorphous SiO₂ (a model of SiOCH), with 2.8 Si–CH₃ and 1.4 OH per nm²"], "method": "Plane-wave PAW DFT, on periodic slabs. Learned potentials quenched any glass and proposed the poses and paths, and r²SCAN+rVV10 refined the lowest, so it gives the structures, bond lengths and charges. The other functionals' energies are single points on those structures, with hybrids only where the slab has a gap. A lower pose or path may exist, and only a few sorts of first reaction were searched. On a layer those were up to three sorts at what is left of the surface, and one attack on the inhibitor.", "known_errors": "Such calculations failed our test of whether they predict a measured selectivity. A kinetic rule, which we fixed beforehand, turned their energies into a call of growth on one surface, on the other, or with no selectivity. It was right for 22 of 50 published cases (44%), where always saying “no selectivity” is right for 25. Of the 25 selective cases it got 6 and had 3 backwards, and it called 9 of the other 25 selective. Where all the functionals agreed it was right for 19 of 38. On 24 further cases it got 11, as does that same guess. This tests the slabs, the energies and that rule together, and says nothing of any one energy's accuracy. The simpler comparisons of rates that are given here weren't tested themselves, and neither they nor the methods' agreement should be read as a forecast of whether or where a film grows. Each surface is one small, ideal patch, which is taken to stay as it is. A rate is that of the most reactive site that was found, however scarce, so a face with few such sites can seem as reactive as one with many. Steps, grain boundaries, dirt, later reactions, the precursor's decomposition in the gas and the growth of nuclei are left out, so a ratio of first steps' rates isn't a film's selectivity. This method's transition states missed our check against measurements: r²SCAN+rVV10 put 18 of 19, mostly of small molecules on silicon and metals, lower against the gas than experiments do, and was off by 0.38 eV on average (76% of their mean size, or 3.7 decades in a rate at 250 °C), and rev-vdW-DF2 by 0.30 eV (59%). A second check judged r²SCAN+rVV10's mean errors by pass marks that we fixed beforehand. Its measurements are mostly of small molecules, and its desorptions mostly of weakly bound ones, near 200 K. The 55 free-energy barriers to desorption from metals were 22% off, mostly too high, which passes, but is no better than guessing one value for all (rev-vdW-DF2 was 30% off, mostly too low, and misses). Without Au and Ag r²SCAN+rVV10's error is 32%, which would miss. The 31 on bare oxides and graphite were 18% off, which passes (rev-vdW-DF2 was 29% off, and misses). The 20 prefactors of desorption were 1.5 decades off, mostly too high, which only just passes, but is no better than guessing one value for all. The 16 free-energy barriers to a first reaction on metals were 26% off, mostly too low, which misses (rev-vdW-DF2 was 26% off, mostly too low, and misses). The 14 free-energy barriers to a layer's decomposition on metals were 51% off, mostly too high, which misses, and is no better than guessing one value for all (rev-vdW-DF2 was 50% off, and misses). The worst was four times too high, in a perfect layer that left its fragments no free site, and 3 more layers gave no value. The 10 chances that a precursor reacts at a collision were 4.2 decades off, too high in 8, which misses, and is no better than guessing one value for all (rev-vdW-DF2 was 4.0 decades off, too high in 8, and misses). About half of those references are our estimates from the dose that saturates a face, whereas the calculation is for its best site. The 12 chances that H₂ or CH₄ reacts at a collision with a metal were 1.6 decades off, too high in 12, which passes (rev-vdW-DF2 was 1.0 decades off, too high in 10, and passes). The 43 full layers' densities were 27% off, which misses. On metals the outcome was right for 42 of 43 molecules that react on heating, and 18 of 27 that leave whole, which misses. Another 5 of its slowest cases hadn't ended. No rate was checked for a precursor of Mo, Ru or Hf, on a native oxide, or for any precursor on a layer. The SiOCH slab may not be in its lowest form. ", "definitions": "Energies are electronic ones, in eV, with no zero-point term. A binding energy, a top and a reaction energy count from the surface and the molecule apart, and are negative where they lie lower. A reaction's top is its highest saddle, or what stands in for one, and its products may lie higher still. Its barrier is that top above the whole molecule's bound state, as it's given. No barrier was searched between that state and the gas or a path's start, so the desorption barrier is taken as the binding's size. A reaction's values are those of the site where its path was followed, and its product may lie lower at another. A table of the fastest reaction's rates takes each method's own fastest at each temperature. But on a layer each reaction's way in from the gas was followed too, and gives the top where it's the harder step. A layer's loss counts from the intact layer, with any co-reactant apart. It's that of one of the better-held molecules, so a weaker one may go sooner, and the last ones later. A method that has no value for it is given r²SCAN+rVV10's in the fates. Those and the uptakes are a freshly dosed layer's, before any co-reactant. A star marks what is bound to the surface, and ·H a molecule or ligand that has taken up a hydrogen.", "rates": {"about": "Rates are by transition-state theory, from each named method's energies on r²SCAN+rVV10's structures, with a value for each temperature. The spread is the range of the methods' logarithms. rev-vdW-DF2 and optB88-vdW are close kin, so their agreement shows little. Gases are ideal, with their translation, rigid rotation, symmetry number and spin. Calculated vibrations are r²SCAN+rVV10's harmonic ones, of the whole molecule and of the surface's light atoms that it engages. A small imaginary one counts as real, and any under 50 cm⁻¹ is raised to that. Estimated vibrations come from a rule of ours, which turns a gas's rigid motions into soft vibrations and is fitted to calculated ones, so their prefactors are only typical ones. On 919 calculated states, most of them outside that fit, it misses the free energy's thermal part by 12% on average (about 13-fold in a rate at 280 °C), and by far more with bulky ligands, so it's shifted to match a like calculated state where there is one. For a bulky precursor that is bonded or reacting on an insulator's layer, that shift instead comes from fits of ours to how tightly its structure is held, made on about 4,000 calculated states. With each face left out in turn, they miss those states' thermal part by 5% on average (about threefold in a rate at 250 °C). They're less sure in the most crowded states, and at a top that is no saddle. On a conductor's layer the same fits are used, and are less sure, since they were made on insulators. They're corrected there by half of their mean miss on the clean face, for that precursor or else for others. Every site is taken to cover 0.2 nm², to match the calculated one, to ignore its neighbours and to trap each molecule that strikes it while it's empty. Desorption follows from that by detailed balance. “At once” marks a constant over kT/h, about 10¹³ s⁻¹, where this theory fails and no spread is given. A reaction's rate is how fast an unreacted site is converted for good, if that were its only reaction. A product can fall back until its by-product leaves, or until a further step uses it up, which is assumed to take a second. Only the time that a site spends unreacted is counted, so a rate can exceed that step's. A layer's group that leaves as a molecule counts as lost only once it's in the gas. An H atom that splits off an arriving molecule on a metal is assumed not to return. The rate includes the wait for a molecule, so it can't exceed the collisions, and methods that all reach that limit may still differ on the barrier. Tunnelling, other conformers and a weakly bound molecule's free gliding are left out, so the spread isn't the whole error. These are single steps on an ideal face, and not rates of growth.", "celsius": [150, 250, 350], "pressures_Pa": {"precursor": 10, "inhibitor": 100, "co-reactant": 100}}, "surfaces": {"Ru(0001)": {"is": "bare Ru(0001)", "work_function_eV": {"r²SCAN+rVV10": 5.15}}, "SiOCH": {"is": "methylated amorphous SiO₂ (a model of SiOCH), with 2.8 Si–CH₃ and 1.4 OH per nm²", "note": "This is one patch of 1.5 nm² of one glass, whose sites differ from each other and from other patches'. It has strained small rings, and hollows about 5 Å deep. Its methyls are all on top, where a real low-k film also has them inside, and often pores.", "slab's_band_edges_from_the_vacuum_eV": {"r²SCAN+rVV10": {"highest_filled": -7.73, "lowest_empty": -1.43}, "HSE06-D3(BJ)": {"highest_filled": -8.57, "lowest_empty": -1.24}}}}, "precursor_on_the_clean_surfaces": {"Ru(0001)": {"cell": "1.01 nm², 64 atoms before the gas, 3×3 k-points and 510 eV", "doubts": ["Some of these results are doubtful; see the notes after them."], "whole_molecule": {"shortest_distances_Å": {"its Ru to the face's Ru": 2.24, "its C to the face's Ru": 2.18}, "its_most_stretched_bond": "Ru–C, by 113%", "bader_charge_of_the_bound_molecule_e": -0.78, "binding_energy_eV": {"r²SCAN+rVV10": -4.02, "rev-vdW-DF2": -3.43, "optB88-vdW": -3.23, "spread": "0.79 eV (20%)"}, "vibrations": "calculated", "desorption": {"log10_prefactor_per_second_at_250_C": 19.8, "log10_rate_constant_per_second": {"r²SCAN+rVV10": [-29.0, -19.7, -13.3], "rev-vdW-DF2": [-21.9, -13.9, -8.5], "optB88-vdW": [-19.6, -12.0, -6.9], "spread": [9.4, 7.7, 6.4]}}}, "fastest_reaction_by_r²SCAN+rVV10_at_250_C": {"equation": "Ru(C₆H₆)(chd) → C₁₂H₁₃Ru* + H*, by C–H scission", "doubts": ["Its top is the highest structure on the lowest way through all that DFT's search calculated, and may be no true saddle.", "Some of these results are doubtful; see the notes after them."], "sort": "scission of one of its C–H bonds", "lengths_at_its_top_Å": {"C–H, parting": 1.62}, "bader_charge_of_the_gas's_atoms_at_its_end_e": -1.18, "barrier_eV": {"r²SCAN+rVV10": 0.5, "optB88-vdW": 0.54}, "reaction_energy_eV": {"r²SCAN+rVV10": -4.11, "rev-vdW-DF2": -3.49, "optB88-vdW": -3.22, "spread": "0.89 eV (22%)"}, "vibrations": "calculated", "log10_prefactor_per_second_at_250_C": 13.5, "notes_on_the_results": {"doubts": ["An approximate top stands in for its transition state, so its rate is rough. By r²SCAN+rVV10 at 250 °C its H could return within a second, so its rate holds only if that H is carried off.", "On its path the molecule comes near its periodic image, so the values include that contact."]}}, "log10_rate_of_the_fastest_reaction_per_site_per_second": {"r²SCAN+rVV10": [4.2, 4.2, 4.1], "rev-vdW-DF2": [4.2, 4.2, 4.1], "optB88-vdW": [4.2, 4.2, 4.1], "spread": [0.0, 0.0, 0.0]}, "other_reactions": [{"equation": "Ru(C₆H₆)(chd) → Ru(chd)* + C₆H₆*", "doubts": ["Some of these results are doubtful; see the notes after them."], "r²SCAN+rVV10": {"reaction_energy_eV": -4.12}, "notes_on_the_results": {"doubts": ["At 250 °C its product mostly falls back.", "One of its bonds parts where no saddle was located, so its saddle is that of another stage.", "On its path the molecule comes near its periodic image, so the values include that contact."]}}], "notes_on_the_results": {"doubts": ["The bound molecule comes within 2.1 Å of its periodic image, so its energy includes that contact.", "The bound molecule has a bond far longer than in the gas (Ru–C, by 113%), so it's only loosely called whole. Its binding, and the barriers that count from it, are those of a molecule that has already opened or partly come apart."]}}}, "inhibitor_on_the_clean_surfaces": {"Ru(0001)": {"cell": "1.01 nm², 64 atoms before the gas, 3×3 k-points and 510 eV", "whole_molecule": {"shortest_distances_Å": {"its C to the face's Ru": 2.15, "its N to the face's Ru": 2.21}, "its_most_stretched_bond": "C–C, by 4%", "bader_charge_of_the_bound_molecule_e": -0.29, "binding_energy_eV": {"r²SCAN+rVV10": -3.48, "rev-vdW-DF2": -3.03, "optB88-vdW": -2.75, "spread": "0.73 eV (21%)"}, "vibrations": "calculated", "desorption": {"log10_prefactor_per_second_at_250_C": 19.0, "log10_rate_constant_per_second": {"r²SCAN+rVV10": [-22.2, -14.3, -8.9], "rev-vdW-DF2": [-16.8, -10.0, -5.3], "optB88-vdW": [-13.5, -7.2, -3.0], "spread": [8.7, 7.1, 5.9]}}}, "fastest_reaction_by_r²SCAN+rVV10_at_250_C": {"equation": "aniline → NHPh* + H*, by N–H scission", "doubts": ["Some of these results are doubtful; see the notes after them."], "sort": "scission of its N–H bond", "lengths_at_its_top_Å": {"N–H, parting": 1.45}, "bader_charge_of_the_gas's_atoms_at_its_end_e": -1.01, "barrier_eV": {"r²SCAN+rVV10": 0.95, "rev-vdW-DF2": 0.91, "optB88-vdW": 0.94, "spread": "0.04 eV (4%)"}, "top_eV": {"r²SCAN+rVV10": -2.53, "rev-vdW-DF2": -2.12, "optB88-vdW": -1.8, "spread": "0.73 eV (29%)"}, "vibrations": "calculated and estimated", "log10_prefactor_per_second_at_250_C": 13.3, "notes_on_the_results": {"doubts": ["By r²SCAN+rVV10 at 250 °C its H could return within a second, so its rate holds only if that H is carried off.", "Its reaction energy is that of a lower form of the product, to which no way was calculated."]}}, "log10_rate_of_the_fastest_reaction_per_site_per_second": {"r²SCAN+rVV10": [4.1, 5.3, 5.3], "rev-vdW-DF2": [4.6, 5.3, 5.3], "optB88-vdW": [4.2, 5.3, 5.3], "spread": [0.5, 0.0, 0.0]}, "other_reactions": [{"equation": "aniline → C₆H₆N* + H*, by C–H scission"}]}, "SiOCH": {"cell": "1.45 nm², 109 atoms before the gas, 1×1 k-points and 540 eV", "whole_molecule": {"shortest_distances_Å": {"its N to the face's H": 1.87, "its H to the face's O": 2.24}, "bader_charge_of_the_bound_molecule_e": 0.06, "binding_energy_eV": {"r²SCAN+rVV10": -0.93, "rev-vdW-DF2": -0.91, "optB88-vdW": -1.13, "HSE06-D3(BJ)": -1.05, "ωB97M-V": -0.98, "spread": "0.22 eV (24%)"}, "vibrations": "calculated", "desorption": {"log10_prefactor_per_second_at_250_C": 17.6, "log10_rate_constant_per_second": {"r²SCAN+rVV10": [7.8, 9.7, 10.9], "rev-vdW-DF2": [8.1, 9.9, 11.1], "optB88-vdW": [5.4, 7.8, 9.3], "HSE06-D3(BJ)": [6.3, 8.5, 9.9], "ωB97M-V": [7.2, 9.2]}}}, "fastest_reaction_by_r²SCAN+rVV10_at_250_C": {"equation": "aniline → NHPh* + H*, by N–H scission, opening one of the face's Si–O bonds", "doubts": ["Some of these results are doubtful; see the notes after them."], "sort": "scission of its N–H bond", "lengths_at_its_top_Å": {"N–H, parting": 1.48, "O–Si, parting": 1.95, "H–O, forming": 1.08, "N–Si, forming": 1.84}, "bader_charge_of_the_gas's_atoms_at_its_end_e": -0.11, "barrier_eV": {"r²SCAN+rVV10": 1.51, "rev-vdW-DF2": 1.56, "optB88-vdW": 1.6, "HSE06-D3(BJ)": 1.48, "ωB97M-V": 1.52, "spread": "0.12 eV (8%)"}, "top_eV": {"r²SCAN+rVV10": 0.58, "rev-vdW-DF2": 0.65, "HSE06-D3(BJ)": 0.43, "ωB97M-V": 0.53}, "vibrations": "calculated", "log10_prefactor_per_second_at_250_C": 12.2, "notes_on_the_results": {"doubts": ["By r²SCAN+rVV10 at 250 °C its product mostly falls back, so its rate rests on the assumed further step, and would be higher if that is quicker."]}}, "log10_rate_of_the_fastest_reaction_per_site_per_second": {"r²SCAN+rVV10": [-7.3, -8.1, -7.2], "rev-vdW-DF2": [-8.7, -7.4], "optB88-vdW": [-7.5, -7.0, -5.9], "HSE06-D3(BJ)": [-6.1, -7.3, -6.7], "ωB97M-V": [-6.7, -7.5, -7.1]}, "other_reactions": [{"equation": "OH* + aniline → NHPh* + H₂O", "r²SCAN+rVV10": {"reaction_energy_with_the_by_product_in_the_gas_eV": 0.24}}]}}, "inhibitor_layers": {"Ru(0001)": {"form": "a layer of C₆H₆N from aniline, held by N–Ru and C–Ru bonds (aniline → C₆H₆N* + ½ H₂)", "molecules_in_the_cell": 3, "molecules_per_nm2": 1.9, "height_Å": 2.6, "bonds_to_the_face": {"N–Ru": {"for_each_molecule": 1.0, "mean_Å": 2.14}, "C–Ru": {"for_each_molecule": 4.7, "mean_Å": 2.28}}, "share_of_the_face_hidden_from_above": 0.74, "widest_opening_from_above_Å": 3.6, "widest_opening_with_one_missing_Å": 6.8, "energy_of_adding_the_first_eV": {"r²SCAN+rVV10": -2.85, "rev-vdW-DF2": -2.47, "optB88-vdW": -2.26, "spread": "0.59 eV (21%)"}, "loss_by_H₂": {"equation": "C₆H₆N* + H₂ → aniline + H*", "doubts": ["Some of these results are doubtful; see the notes after them."], "top_eV": {"rev-vdW-DF2": -0.07, "optB88-vdW": 0.04}, "note": "In r²SCAN+rVV10 its top is crossed far faster than this, and the rate is set by the escape of what leaves.", "reaction_energy_with_the_by_product_adsorbed_eV": {"rev-vdW-DF2": -0.86, "optB88-vdW": -0.77}, "reaction_energy_with_the_by_product_in_the_gas_eV": {"r²SCAN+rVV10": 1.84, "rev-vdW-DF2": 1.58, "optB88-vdW": 1.45, "spread": "0.39 eV (21%)"}, "vibrations": "calculated", "log10_rate_per_molecule_per_second": {"r²SCAN+rVV10": [-14.5, -9.3, -6.3], "rev-vdW-DF2": [-10.7, -6.8, -4.2], "optB88-vdW": [-9.2, -5.6, -3.2], "spread": [5.3, 3.7, 3.1]}, "notes_on_the_results": {"doubts": ["The layer is crowded, in that its weakest molecule gains 0.5 eV less than a lone one in r²SCAN+rVV10. Any one molecule's loss can relieve that, so a fast loss may only thin the layer."]}}}, "SiOCH": {"form": "a layer of C₆H₆N and H from aniline, held by N–Si bonds, in which each molecule has opened one of the face's own bonds (aniline → C₆H₆N* + H*)", "doubts": ["Some of these results are doubtful; see the notes after them."], "height_Å": 5.3, "bonds_to_the_face": {"N–Si": {"for_each_molecule": 1.0, "mean_Å": 1.73}}, "hydrogen_bonds": {"the face's O–H to its N": {"for_each_molecule": 0.2, "mean_Å": 1.81}}, "share_of_the_face_hidden_from_above": 0.88, "widest_opening_from_above_Å": 2.2, "widest_opening_with_one_missing_Å": 3.1, "face's_protons_left_in_the_cell": {"O–H": 8}, "energy_of_adding_the_first_eV": {"r²SCAN+rVV10": -0.95, "rev-vdW-DF2": -0.88, "optB88-vdW": -1.04, "HSE06-D3(BJ)": -1.04, "ωB97M-V": -0.98, "spread": "0.16 eV (17%)"}, "notes_on_the_results": {"doubts": ["By r²SCAN+rVV10 this form wouldn't be taken up in 100 s at 100 Pa and then stay for a second, between 100 and 300 °C, so the layer may not form.", "Its first molecule's energy is -0.95 eV in r²SCAN+rVV10, where the separate calculation of its reactions on the clean face gave -0.54, at another site or in another pose or cell.", "The layer with a hole lies 0.5 eV above the best packing of as many molecules, and one of its face's atoms is 3.3 Å from its place on the clean face. So the hole may be more reactive than a site that was never filled."]}}}, "precursor_on_a_full_layer": {"Ru(0001)": {"cell": "1.57 nm², with 139 atoms in the slab and its layer, 2×2 k-points and a cutoff of 510 eV", "whole_molecule": {"shortest_distances_Å": {"its H to the face's Ru": 2.5}, "height_of_its_Ru_above_the_undisturbed_layer's_highest_heavy_atom_Å": 2.6, "bader_charge_of_the_bound_molecule_e": -0.02, "binding_energy_eV": {"r²SCAN+rVV10": -1.07, "rev-vdW-DF2": -0.87, "optB88-vdW": -1.1, "spread": "0.23 eV (21%)"}, "vibrations": "estimated", "desorption": {"log10_prefactor_per_second_at_250_C": 17.9, "log10_rate_constant_per_second": {"r²SCAN+rVV10": [6.5, 8.7, 10.2], "rev-vdW-DF2": [8.9, 10.7, 11.8], "optB88-vdW": [6.1, 8.4, 9.9], "spread": [2.8, 2.3, 1.9]}}}, "fastest_reaction_by_r²SCAN+rVV10_at_250_C": {"equation": "Ru(C₆H₆)(chd) → C₁₂H₁₃Ru* + H*, by C–H scission", "doubts": ["Some of these results are doubtful; see the notes after them."], "sort": "scission of one of its C–H bonds", "lengths_at_its_top_Å": {"C–H, parting": 1.3}, "vibrations": "estimated", "log10_prefactor_per_second_at_250_C": 13.4, "notes_on_the_results": {"doubts": ["By r²SCAN+rVV10 at 250 °C its H could return within a second, so its rate holds only if that H is carried off.", "Its saddle wasn't followed down to the reactants and the products."]}}}, "SiOCH": "It wasn't calculated, since this layer isn't shown to stay at any of these temperatures, by any of the methods."}, "precursor_on_a_layer_with_one_molecule_missing": {"Ru(0001)": {"cell": "1.57 nm², with 126 atoms in the slab and its layer, 2×2 k-points and a cutoff of 510 eV", "not_searched": ["No further reaction was searched, since in the learned potential the precursor reacts freely with the face itself."], "whole_molecule": {"shortest_distances_Å": {"its C to the face's Ru": 2.12, "its Ru to the face's Ru": 2.26}, "height_of_its_Ru_above_the_undisturbed_layer's_highest_heavy_atom_Å": -0.3, "bader_charge_of_the_bound_molecule_e": -0.67, "binding_energy_eV": {"r²SCAN+rVV10": -2.9, "rev-vdW-DF2": -2.4, "optB88-vdW": -2.32, "spread": "0.58 eV (20%)"}, "vibrations": "estimated", "desorption": {"log10_prefactor_per_second_at_250_C": 18.6, "log10_rate_constant_per_second": {"r²SCAN+rVV10": [-15.7, -9.1, -4.7], "rev-vdW-DF2": [-9.8, -4.3, -0.7], "optB88-vdW": [-8.8, -3.6, 0.0], "spread": [6.9, 5.5, 4.7]}}}, "fastest_reaction_by_r²SCAN+rVV10_at_250_C": {"equation": "Ru(C₆H₆)(chd) → C₁₂H₁₃Ru* + H*, by C–H scission", "doubts": ["Some of these results are doubtful; see the notes after them."], "sort": "scission of one of its C–H bonds", "lengths_at_its_top_Å": {"C–H, parting": 1.43}, "reaction_energy_eV": {"rev-vdW-DF2": -2.3, "optB88-vdW": -2.23}, "vibrations": "estimated", "log10_prefactor_per_second_at_250_C": 13.4, "notes_on_the_results": {"doubts": ["By r²SCAN+rVV10 at 250 °C its H could return within a second, so its rate holds only if that H is carried off.", "Its saddle wasn't followed down to the reactants and the products."]}}, "log10_rate_of_the_fastest_reaction_per_site_per_second": {"r²SCAN+rVV10": [4.2, 4.2, 4.1], "rev-vdW-DF2": [4.2, 4.2, 4.1], "optB88-vdW": [4.2, 4.2, 4.1], "spread": [0.0, 0.0, 0.0]}}, "SiOCH": "It wasn't calculated, since this layer isn't shown to stay at any of these temperatures, by any of the methods."}, "comparison": {"about": "These are calculated steps on ideal slabs, and no forecast of whether or where a film grows, even where the methods agree. A rule that we built on such steps called 22 of 50 published cases of selective deposition rightly (44%), where always saying “no selectivity” gets 25. What follows comes from the same states as the rates above. The precursor's uptake is how often an empty site gains it for at least a second. Where the bound molecule stays that long, every collision is assumed to count, less any that a calculated saddle before that state turns back. Otherwise it's the collisions times the chance of its likeliest reaction that leaves its central atom there. It has a range where a product can fall back or carry that atom off, or where the whole molecule, if it ignored its neighbours, would fill most sites but leaves within a second, as the further step that uses that state up takes a second or no time. Where r²SCAN+rVV10 has a by-product leave within that second, its calculated exit is the further step, and gives no range. By our own criterion the inhibitor stays where a lone molecule takes the layer's form within 100 s at 100 Pa, and then can't return to the gas within a second. A form that loses an H to a metal, or an acidic one to a bare metallic nitride's N or a metal's adsorbed O (whose hop to the metal is assumed), stays instead unless it's over 0.2 eV uphill in free energy, with that H adsorbed or gone as H₂ at 0.1 Pa, and always where we lack the H's energy. The layer is then taken to be complete, unless heat removes one of its molecules, or takes one over the top of a scission on a metal (other than a β hydrogen's), within a second, which may only thin it, and the precursor then has no rate. Nor has it where a form that wouldn't last crosses such a top, or loses one of two fragments other than H, sooner than it returns to the gas. Otherwise, where no form stays the surface is taken to be clean, though a few molecules may still break there, and where only another form does, whose layer wasn't calculated, the precursor has no rate. A layer is full by our own cut-off on what a further molecule gains, and a missing molecule's site is as it was before the inhibitor came. Further bonds, cross-links and reactions of a molecule's leftover ligands are left out, and only a few sorts of loss were searched. A form that has given off a by-product is assumed not to return, though on a hydroxylated oxide it might, by taking a neighbouring OH's proton.", "the_inhibitor's_fate": {"Ru(0001)": {"note": "These leave out its decomposition, which has no calculated rate.", "r²SCAN+rVV10": ["stays unless it decomposes", "stays unless it decomposes", "stays unless it decomposes"], "rev-vdW-DF2": ["stays unless it decomposes", "stays unless it decomposes", "stays unless it decomposes"], "optB88-vdW": ["stays unless it decomposes", "stays unless it decomposes", "stays unless it decomposes"]}, "SiOCH": {"r²SCAN+rVV10": ["doesn't stay by the paths that were found", "doesn't stay by the paths that were found", "doesn't stay"], "rev-vdW-DF2": ["doesn't stay by the paths that were found", "doesn't stay by the paths that were found", "doesn't stay"], "optB88-vdW": ["doesn't stay by the paths that were found", "doesn't stay by the paths that were found", "doesn't stay"], "HSE06-D3(BJ)": ["doesn't stay by the paths that were found", "doesn't stay by the paths that were found", "doesn't stay"], "ωB97M-V": ["doesn't stay by the paths that were found", "doesn't stay by the paths that were found", "doesn't stay"]}}, "log10_of_the_precursor's_uptake_on_Ru(0001)_over_that_on_SiOCH": {"without the inhibitor": {"r²SCAN+rVV10": ["9.9 to 12.4", "9.2 to 13.8", "8.8 to 14.7"], "rev-vdW-DF2": ["11.1 to 14.4", "10.2 to 15.4", "9.6 to 16.1"], "optB88-vdW": ["7.2 to 10.0", "7.1 to 11.8", "6.9 to 13.1"], "spread": [4.4, 3.6, 3.0]}}, "at_250_C": {"the inhibitor": "By r²SCAN+rVV10, on Ru(0001) the inhibitor stays unless it decomposes, and on SiOCH it doesn't stay by the paths that were found. On Ru(0001) one more molecule would still lower the free energy, by about 0.2 eV, so a real layer may be denser, and may block better. On Ru(0001) no rate is given for the layer's loss by heat. The film's own surface is like Ru(0001), so in this model further doses of the inhibitor would fare on the film as they do there.", "without the inhibitor": "By r²SCAN+rVV10, on Ru(0001) the precursor binds by 4.0 eV and stays, and is assumed to be taken up at every collision, which is an upper limit, as any barrier on its way in is left out. On Ru(0001) its bound state already has a bond far longer than in the gas, and so is partly reacted. On SiOCH the precursor is taken up by reacting (O–H* + Ru(C₆H₆)(chd) → O–Ru(C₆H₆)(chd·H)*), at about 10^-10 s⁻¹, or at about 10^-5 s⁻¹ if that product, which can fall back, is used up at once. On SiOCH that reaction may have an easier way than the one that is given, so the rate may be too low. Its calculated uptake is at least tenfold faster on Ru(0001) by all 3 methods."}}, "run_times": {"about": "Measured hours of all the calculations that this pair draws on, most of which other records share. A card is a GPU.", "programs": ["dft", "dft", "PET-MAD-S 1.6.0", "dft-python", "simple-dftd3 1.7"], "r²SCAN+rVV10": {"core_hours": 1798.0, "card_hours": 0.68}, "rev-vdW-DF2": {"core_hours": 197.7}, "optB88-vdW": {"core_hours": 224.98}, "HSE06-D3(BJ)": {"core_hours": 2.77, "card_hours": 0.14}, "ωB97M-V": {"core_hours": 9.03, "card_hours": 0.31}, "searches, and other runs": {"core_hours": 574.55, "card_hours": 0.33}}}